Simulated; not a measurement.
{"formula": "ZrGeO4", "space_group": "I4_1/a", "property": "the elastic constants, and the bulk, shear and Young's moduli", "method": {"name": "small strains, starting from the crystal as relaxed in PBE+D3", "program": "our DFT code", "run_in": "PBE+D3", "as_run": ["Our DFT code strained the relaxed crystal, in PBE+D3."], "in_general": "The cell is strained slightly along each independent direction, its atoms are relaxed, and the elastic constants are read from the stresses, in the ground state's own method and magnetic order. The moduli are Hill's means for a dense polycrystal at 0 K. They say how a perfect crystal gives at first, and nothing of when it yields or breaks. Our DFT code, VASP or ABINIT gives the forces and stresses, and our own scripts fit the constants to them. Outside our DFT code they also relax the atoms, and they correct VASP's stress for its cutoff."}, "notes": ["Our DFT code strained the relaxed crystal, in PBE+D3."], "values": {"bulk_modulus_in_GPa": 211, "shear_modulus_in_GPa": 88, "Young's_modulus_in_GPa": 231}, "structure": {"origin_choice": 2, "cell": {"a": 4.89, "c": 10.613}, "sites": [["Zr", "4a", 0, 0.25, 0.125], ["Ge", "4b", 0, 0.25, 0.625], ["O", "16f", 0.1744, 0.0172, 0.2926]], "relaxed_in": "PBE+D3", "starting_structure": "a measured one from the Crystallography Open Database"}, "notes_on_the_results": {"notes": ["Elastic constants in GPa (atoms relaxed under strains of about 1%, x along a and y in the plane of a and b): C₁₁ = 393, C₁₂ = 166, C₁₃ = 128, C₃₃ = 299, C₄₄ = 70.3, C₆₆ = 92.1, C₁₆ = 23.9.", "A polycrystal, by Hill's mean: bulk modulus 211 GPa, shear modulus 87.8 GPa, Young's modulus 231 GPa, Poisson's ratio 0.32."]}, "run_times": {"this_calculation": ["Our DFT code, PBE+D3 relaxation in a fixed cell for the elastic constants, 3 runs (12 atoms, 144 k-points): from 13 s (1 step) to 27 s (4 steps) on 4 vCPUs (Intel Xeon), summing to 66 s.", "Our DFT code, PBE+D3 relaxation in a fixed cell for the elastic constants, 2 runs (12 atoms, 144 k-points, 5 steps): 18 to 19 s each on 16 vCPUs (Intel Xeon).", "Together these used 14 vCPU-minutes."]}}